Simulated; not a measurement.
{"material": "amorphous Sb₄₅Se₅₅", "family": "infrared chalcogenide glasses", "design": {"base": "Sb", "second": "Se", "second_percent": 55, "third": null, "third_percent": 0, "fourth": null, "fourth_percent": 0}, "nominal_atomic_percent": {"Sb": 45.0, "Se": 55.0}, "method": "A learned potential (a NEP) cooled 6 melts of about 100 atoms (starting temperature 1200 K) at 0.7 to 2.1 K/ps, under 0.3 GPa, and another, PET-MAD, annealed them. r²SCAN+rVV10 then relaxed each glass's atoms and volume at 0 K. The melts were cooled under a load, which was chosen to bring six trial glasses near their measured densities. So fast a quench leaves more disorder than a real glass has, and the composition may really crystallise or unmix. VASP then calculated the cells in r²SCAN+rVV10 at one k-point, without spin. A cell counts as relaxed if no force is over 0.15 eV/Å. A learned potential proposes how the ions follow a strain or a field, and directions in which it slides are pinned. That can leave one cell's modulus a fifth too high. The moduli are Voigt's averages, an upper bound. Neighbours are counted within 0.4 Å of the sum of their covalent radii but not across four-membered rings, and their means are over the atoms. The mean bond length averages each kind of bond's median. The formation energy is from the elements' crystals and molecules, whose runs had their own cutoff and k-meshes, with no correction. The electrons' responses are plain r²SCAN's. The spectrum is of independent electrons on a finer mesh, with the empty bands raised by HSE06's shift. Tauc's line is fitted where α is 100,000 to 400,000 per cm. The index is at 1550 nm, from that spectrum alone. The index leaves out the defects' absorption, below the Tauc gap or under 0.25 eV in r²SCAN. A nearly gapless cell's index can be a fifth from the others'.", "check_against_measurements": {"summary": "Against measurements on chalcogenide films and glasses, this method's mean error, and its root-mean-square error in a change, were: density 3% low and 4% (32 cases, and 1 with no value); Young's modulus 14% low and 20% (32 cases); index 7% high and 11% (18 cases); dielectric constant κ 4% high and 24% (8 cases, and 2 with no value); Tauc gap 22% low and 29% (27 cases). Over amorphous materials of all sorts, they were 1% high and 2% for 50 bond lengths, and 1% high and 13% for 53 coordination numbers. Between like materials the Tauc gap did no better than predicting no change. There were too few cases to judge dielectric constant κ. No formation energy or thermal conductivity was compared.", "properties": {"density": {"bar": "met", "least_change_taken_as_resolved": "10%"}, "Young's modulus": {"bar": "missed, with an error in a change of 20%, against a bar of 13% and 44% for predicting no change", "least_change_taken_as_resolved": "22%"}, "refractive index": {"bar": "missed, with an error in a change of 11%, against a bar of 3.5% and 22% for predicting no change", "least_change_taken_as_resolved": "13%"}, "mean bond length": {"bar": "missed, with an error in a change of 2.7% among films, against a bar of 2% and 22% for predicting no change", "least_change_taken_as_resolved": "4%"}, "mean coordination number": {"bar": "missed, with an error in a change of 13% (15% among films), against a bar of 10% and 69% for predicting no change", "least_change_taken_as_resolved": "17%"}}, "failed": {"Tauc gap, between like materials": "an error in a change of 29%, against a bar of 9% and 24% for predicting no change"}}, "remarks": ["Tauc's line is fitted to the cells' mean r²SCAN spectrum of independent electrons, raised by that much, where α is 100,000 to 400,000 cm⁻¹."], "density_g_per_cm3": {"mean": 5.269, "standard_error": 0.049, "cells": 6}, "youngs_modulus_gpa": {"mean": 18.955, "standard_error": 1.334, "cells": 6}, "refractive_index": {"mean": 3.527, "standard_error": 0.066, "cells": 4}, "static_dielectric_constant": {"mean": 25.497, "standard_error": 0.688, "cells": 4}, "tauc_gap_ev": {"mean": 1.121, "standard_error": 0.056, "cells": 4}, "mean_coordination": {"mean": 2.57, "standard_error": 0.014, "cells": 6}, "mean_bond_length_angstrom": {"mean": 2.669, "standard_error": 0.004, "cells": 6}, "formation_energy_ev_per_atom": {"mean": -0.155, "standard_error": 0.003, "cells": 6}, "reuss_lower_bound_on_youngs_modulus_gpa": 15.927, "neighbours": {"Sb": {"Sb": {"number": 0.556, "median_distance_angstrom": 2.935}, "Se": {"number": 2.578, "median_distance_angstrom": 2.641}}, "Se": {"Sb": {"number": 2.109, "median_distance_angstrom": 2.641}}}, "spectrum": {"note": "Near and below the gap it includes the defect states that so fast a quench leaves.", "photon_energy_ev": [0.1, 0.6, 1.1, 1.6, 2.1, 2.6, 3.1, 3.6, 4.1], "epsilon_2": [0.0, 0.04, 0.901, 3.827, 8.19, 12.505, 15.201, 15.303, 13.845]}, "notes_on_the_results": {"remarks": ["1 of the 6 melts showed Bragg peaks at first, and ended amorphous only when cooled again, faster.", "HSE06's highest filled and lowest empty levels at Γ, which may be a defect's, lie 1.22, 0.71, 1.14, 1.25 eV apart in the cells. It puts the six levels on each side of the gap 0.35 eV further apart, on average, than r²SCAN does.", "The cells' own indices are 3.459, 3.713, 3.504, 3.426, and those cells' mean density is 5.282 g/cm³."]}, "run_times": ["melt and quench on a learned NEP in LAMMPS, and an anneal on PET-MAD-S 1.6, 6 runs (98 to 102 atoms): 977 to 1,271 s each on 4 vCPUs (AMD EPYC).", "r²SCAN+rVV10 relaxation in VASP, 6 runs (98 to 102 atoms): 710 to 2,126 s each on 16 vCPUs (AMD EPYC, Intel Xeon).", "r²SCAN response to a field in VASP, 4 runs (98 to 102 atoms): 1,260 to 3,046 s each on 16 vCPUs (AMD EPYC, Intel Xeon).", "r²SCAN+rVV10 force constants in VASP, 4 runs (98 to 102 atoms): 444 to 762 s each on 16 vCPUs (AMD EPYC, Intel Xeon).", "r²SCAN+rVV10 elastic constants in VASP, 6 runs (98 to 102 atoms): 619 to 2,160 s each on 16 vCPUs (AMD EPYC, Intel Xeon).", "HSE06 levels in VASP, 4 runs (98 to 102 atoms): 170 to 281 s each on 16 vCPUs (AMD EPYC).", "r²SCAN optical spectrum in VASP, 4 runs (98 to 102 atoms): 581 to 707 s each on 16 vCPUs (AMD EPYC)."]}